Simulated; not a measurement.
{"formula": "GdGaO3", "space_group": "Pnma", "property": "Bader charges", "method": {"name": "r²SCAN, with Bader's analysis of the density", "program": "our DFT code", "known_error": "In our tests on over 100 crystals, our DFT code's and VASP's mean charges of an element differed by 0.01 e in the median, and by about 0.3 e at most, in perchlorates, where our DFT code's match a calculation with all the electrons."}, "notes": ["A Bader charge is not an oxidation state: in a salt it's usually smaller, and in an alloy it also counts how the atoms share the space.", "Our own script averages the atoms' charges, and gives any maximum of the density on a bond between two like atoms of a non-metal or metalloid to those atoms.", "The remaining notes are on the crystal's structure and ground state.", "The gap in r²SCAN is typically 20 to 30% too narrow, by our tests.", "r²SCAN can choose the wrong magnetic order, or give one to a crystal that really has none."], "caution": "The crystal's structure or ground state is in some doubt; see the notes after the results.", "structure": {"cell": {"a": 5.539, "b": 7.613, "c": 5.322}, "sites": [["Gd", "4c", 0.0604, 0.25, 0.4845], ["Ga", "4a", 0, 0, 0], ["O", "4c", 0.4715, 0.25, 0.5965], ["O", "8d", 0.2009, 0.5502, 0.7005]], "relaxed_in": "r²SCAN", "starting_structure": "a calculated one from the Materials Project"}, "values": {"mean_charges_e": {"Gd": 2.17, "Ga": 1.99, "O": -1.39}, "mean_basin_volumes_Å3": {"Gd": 13.8, "Ga": 6.8, "O": 11.8}}, "ground_state": {"method": "r²SCAN", "program": "our DFT code", "energy_above_hull_meV_per_atom": 24, "magnetic_order": "antiferromagnetic"}, "notes_on_the_results": {"notes": ["The remaining notes are on the crystal's structure and ground state.", "Learned potentials relaxed some other structures of this formula and put them higher, and DFT didn't calculate them, so one may still be lower."]}, "run_times": {"this_property": ["Our DFT code, r²SCAN single point with Bader charges (20 atoms, 200 k-points, spin-polarised): 37 s on 16 vCPUs (AMD EPYC)."]}}